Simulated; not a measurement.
{"formula": "PbCd2MnO6", "space_group": "P2_1/c", "property": "Bader charges", "method": {"name": "r²SCAN+U (U = 1.7 eV on Mn), with Bader's analysis of the density", "program": "our DFT code", "known_error": "In our tests on over 100 crystals, our DFT code's and VASP's mean charges of an element differed by 0.01 e in the median, and by about 0.3 e at most, in perchlorates, where our DFT code's match a calculation with all the electrons."}, "notes": ["A Bader charge is not an oxidation state: in a salt it's usually smaller, and in an alloy it also counts how the atoms share the space.", "Our own script averages the atoms' charges, and gives any maximum of the density on a bond between two like atoms of a non-metal or metalloid to those atoms.", "The values leave out spin–orbit coupling.", "The remaining notes are on the crystal's structure and ground state.", "In our tests on oxides, the gap in r²SCAN with a U missed measured ones by 0.5 eV on average, and was about as often too wide as too narrow.", "r²SCAN+U can choose the wrong magnetic order, or give one to a crystal that really has none."], "values": {"mean_charges_e": {"Pb": 2.13, "Cd": 1.34, "Mn": 2.03, "O": -1.14}, "mean_basin_volumes_Å3": {"Pb": 13.3, "Cd": 13.7, "Mn": 6.8, "O": 11.7}}, "structure": {"cell": {"a": 5.422, "b": 5.554, "c": 9.476, "beta": 124.41}, "sites": [["Pb", "2a", 0, 0, 0], ["Cd", "4e", 0.2642, 0.05, 0.7503], ["Mn", "2d", 0.5, 0, 0.5], ["O", "4e", 0.1549, 0.051, 0.2682], ["O", "4e", 0.2704, 0.6838, 0.0575], ["O", "4e", 0.3879, 0.2158, 0.0651]], "relaxed_in": "r²SCAN+U (U = 1.7 eV on Mn)", "starting_structure": "a calculated one from the Alexandria database"}, "ground_state": {"method": "r²SCAN+U", "program": "our DFT code", "energy_above_hull_meV_per_atom": 67, "magnetic_order": "ferromagnetic"}, "run_times": {"this_property": ["Our DFT code, r²SCAN+U single point with Bader charges (20 atoms, 192 k-points, spin-polarised): 34 s on 16 vCPUs (Intel Xeon)."]}}